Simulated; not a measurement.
{"formula": "Mg3Au2Ga4", "space_group": "C2/m", "property": "plasma frequency and Fermi velocity", "method": {"name": "r²SCAN", "program": "The DFT code and BoltzTraP2 26.3.1", "known_error": "In our tests on 28 metals, its plasma frequencies missed the measured ones by 13% in the median and were mostly too high, most of all in the magnets Fe and FeSn, at 1.7 and 2.6 times the measured."}, "notes": ["BoltzTraP2 interpolated the bands from 913 irreducible k-points. The sums over the Fermi surface are at 300 K, without spin–orbit coupling. The plasma frequency is Drude's, unscreened. All electrons are taken to have one mean free path λ, which isn't calculated. Correlations that make electrons heavier are left out."], "structure": {"cell": {"a": 10.324, "b": 4.218, "c": 8.436, "beta": 115.58}, "sites": [["Mg", "2a", 0, 0, 0], ["Mg", "4i", 0.3111, 0, 0.3703], ["Au", "4i", 0.3975, 0, 0.7352], ["Ga", "4i", 0.0077, 0, 0.3543], ["Ga", "4i", 0.2522, 0, 0.9168]], "relaxed_in": "r²SCAN", "starting_structure": "a calculated one from the Alexandria database"}, "values": {"plasma_frequency_eV": 5.73, "rms_fermi_velocity_1e5_m_per_s": 8.91, "resistivity_times_mean_free_path_1e-16_ohm_m2": 14.1, "lowest_plasma_frequency_eV": 5.23, "highest_plasma_frequency_eV": 6.07, "resistivity_times_mean_free_path_along_best_axis_1e-16_ohm_m2": 12.8, "resistivity_times_mean_free_path_along_worst_axis_1e-16_ohm_m2": 17.2}, "ground_state": {"method": "r²SCAN", "program": "dft", "energy_above_hull_meV_per_atom": 22, "magnetic_order": "none"}, "notes_on_the_results": {"notes": ["The plasma frequency is 6.07 eV along b, 5.84 at 7° from the normal to the ab plane and 5.23 at 7° from a, with a root mean square of 5.73. On their own k-mesh, these sums have 0.29 states per eV and atom at the Fermi level.", "The resistivity times λ is 12.8 × 10⁻¹⁶ Ω m² along b, 13.1 at 7° from the normal to the ab plane and 17.2 at 7° from a, with a harmonic mean of 14.1."]}, "run_times": {"this_property": ["r²SCAN single point with band energies, 5 runs (9 atoms, 288 k-points): from 9 s (bands at 128 k-points) to 23 s (bands at 913 k-points) on 16 vCPUs (AMD EPYC), summing to 79 s.", "BoltzTraP2, band interpolation and Boltzmann transport, 3 runs (9 atoms, 5 bands): from 10 s (128 irreducible k-points) to 16 s (913 irreducible k-points) on 4 vCPUs (AMD EPYC), summing to 40 s.", "Together these used 24 vCPU-minutes."]}}